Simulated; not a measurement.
{"formula": "Ca3PbPo4", "space_group": "Pmmm", "property": "effective masses", "method": {"name": "r²SCAN+rVV10 without spin–orbit coupling or phonons, as the bare bands' conductivity masses, averaged over each edge's carriers at 300 K", "program": "The DFT code and BoltzTraP2 26.3.1", "known_error": "In our tests on two lead chalcogenides, of whose gaps spin–orbit coupling takes much, masses without it were about four times the measured ones or more."}, "notes": ["A carrier's mass is the harmonic mean over directions.", "The distance to the next band is the least at one k-point, among the states within 0.1 eV of the edge.", "Coordinates of k are in the reciprocal axes of the conventional cell.", "The remaining notes are on the crystal's structure and ground state.", "Nearly all the compounds of Po from which the hull is built are copies of like elements' compounds, so a missing competing phase is likelier than usual.", "The ground state's two gaps alone don't show whether spin–orbit coupling has inverted the bands.", "Without spin–orbit coupling, the gap in r²SCAN+rVV10 of a compound of Pb, Bi or Po can be far wider than the real one, as it is in PbTe and Bi₂Te₃.", "With spin–orbit coupling a gap in r²SCAN+rVV10 is usually too narrow, unless the bands are inverted, so it needn't be nearer the real one than the gap without."], "caution": "Some of these results are doubtful; see the notes after them.", "values": {"electron_mass_mₑ": 0.14, "electron_masses_by_direction_mₑ": {"along b": 0.048, "along a": 1.6, "along c": 5.8}, "electron_density_of_states_mass_mₑ": 0.61, "effective_density_of_conduction_states_at_300_K_per_cm3": 1.2e+19, "conduction_bottom_at": "zone-boundary point k = (0.5, 0.5, 0)", "distance_to_the_next_conduction_band_eV": 0.58, "hole_mass_mₑ": 0.17, "hole_masses_by_direction_mₑ": {"along b": 0.059, "along a": 2.1, "along c": 3.0}, "hole_density_of_states_mass_mₑ": 0.63, "effective_density_of_valence_states_at_300_K_per_cm3": 1.2e+19, "valence_top_at": "zone-boundary point k = (0.5, 0.5, 0)", "distance_to_the_next_valence_band_eV": 0.75}, "structure": {"cell": {"a": 4.622, "b": 6.535, "c": 9.269}, "sites": [["Ca", "1a", 0, 0, 0], ["Ca", "2t", 0.5, 0.5, 0.249], ["Pb", "1c", 0, 0, 0.5], ["Po", "1e", 0, 0.5, 0], ["Po", "1g", 0, 0.5, 0.5], ["Po", "2s", 0.5, 0, 0.2454]], "relaxed_in": "r²SCAN+rVV10", "starting_structure": "a guess, made by putting other elements into a structure that a learned potential had relaxed, and scaling its cell"}, "ground_state": {"method": "r²SCAN+rVV10", "program": "dft", "energy_above_hull_meV_per_atom": 14, "magnetic_order": "none"}, "notes_on_the_results": {"notes": ["Spin–orbit coupling, which is left out, takes much of HSE06's gap, so the real masses may be far from these, and even several times lighter.", "Spin–orbit coupling may invert these bands, which would make these masses false.", "With spin–orbit coupling the valence top is at Γ, so the holes' masses may differ from these."]}, "run_times": {"this_property": ["r²SCAN+rVV10 single point with band energies (8 atoms, 36 k-points, bands at 45 k-points): 27 s on 4 vCPUs (Intel Xeon).", "r²SCAN+rVV10 single point with band energies, 5 runs (8 atoms, 36 k-points): from 22 s (bands at 178 k-points) to 39 s (bands at 257 k-points) on 16 vCPUs (Intel Xeon), summing to 2.6 min.", "BoltzTraP2, band interpolation and Boltzmann transport (8 atoms, 5 bands, 708 irreducible k-points): 21 s on 4 vCPUs (AMD EPYC).", "Together these used 46 vCPU-minutes."]}}